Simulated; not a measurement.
{"formula": "SrCaS2", "space_group": "P6_3/mmc", "property": "refractive index and optical absorption", "method": {"name": "r²SCAN+rVV10 by independent particles, moved to HSE06's gap, without excitons, local fields, phonons or spin–orbit coupling", "program": "dft", "known_error": "In our tests on 54 crystals with direct gaps over 1.2 eV, it missed the refractive index measured below the gap by 3% on average, while Abbe numbers were about a quarter too high, and absorption near the edge was often only half the measured."}, "notes": ["The onsets share the error of HSE06's gap. In our tests on 150 semiconductors to which it gave 1 to 4 eV, HSE06 missed the measured gap by 0.3 eV on average, and was up to about 1 eV too narrow in ionic ones.", "The remaining notes are on the crystal's structure and ground state.", "The gap in r²SCAN+rVV10 is typically 20 to 30% too narrow, by our tests."], "caution": "The crystal's structure or ground state is in some doubt; see the notes after the results.", "structure": {"cell": {"a": 4.08, "c": 13.842}, "sites": [["Sr", "2c", "1/3", "2/3", 0.25], ["Ca", "2a", 0, 0, 0], ["S", "4f", "1/3", "2/3", 0.6166]], "relaxed_in": "r²SCAN+rVV10", "starting_structure": "a calculated one from the Alexandria database"}, "values": {"refractive_index_at_long_wavelengths": 2.12, "electronic_permittivity": 4.48, "refractive_index_at_589_nm": 2.2, "refractive_index_at_589_nm_by_polarisation": {"across c": 2.18, "along c": 2.23}, "birefringence_at_long_wavelengths": 0.037, "birefringence_at_589_nm": 0.049, "abbe_number": 19, "onset_of_direct_absorption_at_1_per_μm_eV": 3.89, "onset_above_band_gap_eV": 0.7, "onset_of_direct_absorption_at_10_per_μm_eV": 4.11, "direct_absorption_at_589_nm_per_μm": 0, "efficiency_of_an_ideal_solar_cell_0.5_μm_thick_by_direct_absorption_percent": 0.1}, "ground_state": {"method": "r²SCAN+rVV10", "program": "dft", "energy_above_hull_meV_per_atom": 63, "magnetic_order": "none"}, "notes_on_the_results": {"notes": ["Every transition is moved up by 0.69 eV, which makes the least direct gap 3.89 eV, as in HSE06. The band gap in HSE06 is 3.18 eV, and without phonons nothing is absorbed between the two.", "The transition across r²SCAN+rVV10's least direct gap, at M, is allowed: its Kane energy 2|p|²/m is 1.40 eV, as a mean over polarisations (0.00 across c and 4.2 along c).", "Some polarisation reaches 1 per μm at 3.89 eV, and at 4.07 eV all of them do, a spread of 0.18 eV. By axis, it is first reached at 4.07 eV across c and 3.89 eV along c.", "Up to 11 eV, the mean ε₂, smoothed by 0.1 eV, has a peak of 7.4 at 7.9 eV.", "Sunlight (AM1.5G) offers 1.1 mA/cm² above the band gap of 3.18 eV, of which a film 500 nm thick on a mirror, with no reflection at its front, absorbs 0.0 by direct transitions. With only the radiative loss of a perfect absorber with that gap, a film's efficiency would be 0.1%. With so indirect a gap a real film also absorbs with a phonon's help, as silicon does, and could be far more efficient.", "The remaining notes are on the crystal's structure and ground state.", "Another structure of this formula, one from Alexandria in space group R-3m, lies 50 meV per atom below the crystal."]}, "run_times": {"this_property": ["HSE06 single point (8 atoms, 72 k-points): 7 s on 16 vCPUs (AMD EPYC).", "r²SCAN+rVV10 single point with independent-particle optics (8 atoms, 98 k-points, 89 bands, k·p interpolation between the k-points): 80 s on 4 vCPUs (Intel Xeon).", "r²SCAN+rVV10 single point with independent-particle optics (8 atoms, 98 k-points, 1 k-point for the optics, 37 empty bands): 26 s on 4 vCPUs (Intel Xeon).", "Together these used 8.9 vCPU-minutes."]}}